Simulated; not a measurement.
{"formula": "C8H12CuN18O6", "space_group": "P-1", "property": "Bader charges", "method": {"name": "r²SCAN+rVV10, with Bader's analysis of the density", "program": "our DFT code", "known_error": "In our tests on over 100 crystals, our DFT code's and VASP's mean charges of an element differed by 0.01 e in the median, and by about 0.3 e at most, in perchlorates, where our DFT code's match a calculation with all the electrons."}, "notes": ["Sites are numbered by element in the order of the structure's list, and are given only where an element's atoms differ by 0.05 e or more.", "A Bader charge is not an oxidation state: in a salt it's usually smaller, and in an alloy it also counts how the atoms share the space.", "Our own script averages the atoms' charges, and gives any maximum of the density on a bond between two like atoms of a non-metal or metalloid to those atoms.", "The remaining notes are on the crystal's structure and ground state.", "Without a U, the gap in r²SCAN+rVV10 of a compound with moments on an open d shell can be several times too narrow.", "r²SCAN+rVV10 can choose the wrong magnetic order, or give one to a crystal that really has none."], "caution": "The crystal's structure or ground state is in some doubt; see the notes after the results.", "values": {"mean_charges_e": {"Cu": 1.22, "C": 0.57, "O": -0.58, "N": -0.3, "H": 0.25}, "charges_of_unlike_sites_e": {"C1": 1.09, "C2": 0.05, "C3": 0.04, "C4": 1.08, "O1": -0.59, "O2": -0.6, "O3": -0.55, "N1": -0.79, "N2": -0.86, "N3": 0.88, "N4": -0.06, "N5": -0.05, "N6": -0.79, "N7": -0.08, "N8": -0.87, "N9": -0.05, "H1": 0.56, "H2": 0.09, "H3": 0.1, "H4": 0.57, "H5": 0.09, "H6": 0.11}, "mean_basin_volumes_Å3": {"Cu": 9.6, "C": 7.4, "O": 14.3, "N": 11.5, "H": 4.4}}, "structure": {"cell": {"a": 7.441, "b": 7.774, "c": 8.589, "alpha": 65.84, "beta": 74.56, "gamma": 73.47}, "sites": [["Cu", "1a", 0, 0, 0], ["C", "2i", 0.0093, 0.4126, 0.7984], ["C", "2i", 0.1709, 0.4138, 0.867], ["C", "2i", 0.3597, 0.3361, 0.7706], ["C", "2i", 0.3953, 0.1271, 0.8052], ["O", "2i", 0.011, 0.8865, 0.7736], ["O", "2i", 0.173, 0.8196, 0.5484], ["O", "2i", 0.1903, 0.0793, 0.5762], ["N", "2i", 0.0651, 0.7386, 0.163], ["N", "2i", 0.0815, 0.4438, 0.3224], ["N", "2i", 0.1254, 0.9308, 0.6331], ["N", "2i", 0.1987, 0.6849, 0.2622], ["N", "2i", 0.2098, 0.5064, 0.3588], ["N", "2i", 0.2884, 0.9977, 0.9067], ["N", "2i", 0.388, 0.8252, 0.8961], ["N", "2i", 0.4449, 0.9676, 0.263], ["N", "2i", 0.4522, 0.154, 0.2056], ["H", "2i", 0.06, 0.3059, 0.3874], ["H", "2i", 0.156, 0.3263, 1.0049], ["H", "2i", 0.1695, 0.5607, 0.8506], ["H", "2i", 0.332, 0.9146, 0.3557], ["H", "2i", 0.3691, 0.414, 0.6307], ["H", "2i", 0.4753, 0.3619, 0.8087]], "relaxed_in": "r²SCAN+rVV10", "starting_structure": "a measured one from the Crystallography Open Database"}, "ground_state": {"method": "r²SCAN+rVV10", "program": "our DFT code", "energy_above_hull_meV_per_atom": 432, "magnetic_order": "ferromagnetic", "kind_of_order_is_decided_in_this_method": false}, "notes_on_the_results": {"notes": ["The basins leave out 3% of the cell, where the density is under 0.001 electrons per bohr³.", "The remaining notes are on the crystal's structure and ground state.", "The magnetic order is undecided, since the lowest states are too close to rank with confidence. The spins lie 7.4 Å or more apart and hardly couple, so they would be paramagnetic at all but the lowest temperatures."]}, "run_times": {"this_property": ["Our DFT code, r²SCAN+rVV10 single point with Bader charges (45 atoms, 96 k-points, spin-polarised): 1.9 min on 16 vCPUs (AMD EPYC)."]}}